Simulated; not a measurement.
{"film": "amorphous In–Ga–Zn oxide (In:Ga:Zn = 2:1:1)", "defect": "an oxygen vacancy", "method": "Plane-wave PAW DFT in VASP 6.6.1, with the potentials In_d, Ga_d_GW, Zn, O and H, at 450 eV, in a periodic amorphous cell of about 72 metal atoms, made self-consistent at the one k-point (¼, ¼, ¼). Each run begins with a rough one in PBEsol, which in a charged cell gives a BRMIX warning, as it starts from neutral atoms. Every run is a single point at a structure that r²SCAN relaxed in our DFT code, in a cell that a learned potential had quenched. A defect's structure is a minimum from a search about one site. It needn't be the lowest there, nor its charge the stable one. The cell has one defect for about 100 O, and a uniform background cancels any charge. Its O are matched to the perfect film's by the least movement, which also names any vacant site, and a distance from the defect is from the nearest of that site and its H. r²SCAN and LAK are meta-GGAs, and HSE06 is a screened hybrid. A shift is a core electron's binding energy, as XPS sees it, less its element's mean in the perfect cell. An initial-state shift has no hole, and is that of the depth of r²SCAN's 1s level, for the metals too. A shift with the hole comes from the cost in total energy of taking an electron from one atom's O 1s, In 3d, Ga 2p or Zn 2p shell and out of the cell, while the valence electrons relax, without spin, and the atoms and the other core electrons are held. That cost less the 1s level's depth is set against its mean over eight O, or two atoms of that metal, drawn at random from the perfect cell, and the difference is added to the initial-state shift. A defect's cell is aligned with the perfect one on the levels of the half of the atoms that lie furthest from the defect. The atoms described are any hydroxyl's O, the nearest metal to any H on metal and, where electrons are trapped, the nearby metal or pair of metals whose spheres gain most s electrons in r²SCAN. Beside an H, those must also match the metals that hold the electrons in our DFT code. If that leaves no O or no metal, the most changed one is added, which is that within 4 Å whose 1s level the defect moves most, up or down. In, Ga and Zn count as bonded to O within 2.65, 2.35 and 2.5 Å, and to H within 2.45, 2.2 and 2.25, and H to O within 1.3.", "film's_making": "The film is modelled by 8 cubic, periodic and stoichiometric cells of 171 atoms, with no surface and no hydrogen of their own. A learned potential cooled each from a melt, at 10 K/ps from 1,900 to 700 K, at no pressure. r²SCAN relaxed the cells to zero pressure, though a cube keeps a shear stress of about 1 GPa, and aged them: it put a vacancy (neutral, and +2) or a proton at each O, or a hydride beside each metal atom, relaxed, undid that and relaxed again, and kept any form that was over 0.04 eV lower with no O–O or metal–metal bond. A wider search can still find lower ones. A sputtered or ALD film isn't made so, and its structure may differ.", "known_errors": "An initial-state shift can have the wrong sign beside a defect: in our first 450 or so defects, r²SCAN's hole added 0.4 to 1.0 eV at a hydroxyl, and took 0.3 to 1.0 eV from a metal with trapped electrons, 0.2 ± 0.1 from a hydride's metal and 0.1 ± 0.2 from an O beside a vacancy. Beside a charged defect that was alone, with no free carriers, the shifts would be roughly 0.2 eV higher for each positive charge and lower for each negative one, which can be 100% of them, and that isn't added. The few drawn atoms leave the zero of the shifts with a hole unsure by about 0.04 eV, or 8% of a shift of 0.5 eV. In five defects' cells, a cutoff of 600 eV or four k-points moved r²SCAN's shifts by at most 0.01 eV, or 2% of their mean size. Between gases, such shifts were within about 5% of those of PySCF with all electrons, though each metal had only two or three gases. No larger cell was tried, and no second code has repeated a film.", "lab_check": "Against hydroxyls' measured O 1s shifts in eight crystalline hydroxides and oxyhydroxides, r²SCAN's were 14% (0.16 eV) off on average, mostly too small, which passes our bar of 25%. LAK's and HSE06's were 12% off. In amorphous InGaZnO₄, ZnGa₂O₄ and ZnAl₂O₄, seven separations of O 1s from a metal's line, less the same in that metal's own oxide, were 92% (0.23 eV) off in r²SCAN, which misses that bar, though the sources themselves scatter by 0.1 to 0.3 eV. The shifts of metal–metal bonds in GaSe and InSe had the right sign and were 33% too small, but are too few for a test. No shift at a vacancy or a hydride was checked.", "series": "XPS shifts: oxygen vacancies in amorphous In–Ga–Zn oxide (In:Ga:Zn = 2:1:1)", "cell": {"name": "cell 7, site 90", "atoms_with_no_defect": "In36 Ga18 Zn18 O99", "side_Å": 13.11, "film's_density_g/cm³": 6.1}, "charge": "0", "metals_about_the_vacant_site_in_the_perfect_film": "InGa2", "atoms_within_4_Å_of_the_defect_or_described_below,_by_their_numbers_in_this_cell,_xyz_in_Å": "the vacant site: 0.00 0.00 0.00; In 9: 1.10 1.00 -0.13; Ga 39: -1.02 0.14 1.31; O 138: -2.62 -0.47 0.37; O 152: -1.21 2.26 -0.83; O 156: 1.39 -2.33 0.50; Ga 40: 0.88 -2.35 -1.27; O 98: 1.15 -0.94 -2.41; O 162: -0.61 -1.13 2.54; O 73: -1.64 1.82 1.95; Zn 62: -2.84 1.26 -0.81; O 108: 2.96 0.89 0.94; Zn 60: -2.48 -1.57 -1.43; O 96: -0.88 -2.74 -1.58; O 72: 2.61 1.36 -1.69; O 74: -2.53 0.09 -2.28; O 163: 1.06 3.24 0.59; Zn 56: 0.21 -2.87 2.20; In 16: -1.04 3.61 0.87", "atoms": [{"line": "O 1s of atom 72", "is": "the most changed O within 4 Å", "neighbours_(and_how_many_O_each_metal_has)": "Zn at 2.05 Å (4 O), In at 2.15 Å (6 O), In at 2.17 Å (6 O), In at 2.20 Å (3 O)", "from_the_defect_Å": 3.39, "in_the_perfect_film": "In at 2.10 Å (6 O), Zn at 2.11 Å (4 O), In at 2.13 Å (6 O), In at 2.15 Å (5 O)", "moved_from_there_Å": 0.38, "initial-state_shift_in_r²SCAN_eV": 0.0, "of_which_the_change_from_the_perfect_film_eV": 0.34, "shift_with_the_hole_eV": {"r²SCAN": -0.19, "LAK": -0.2, "HSE06": -0.2}}, {"line": "In 3d of atom 9", "is": "a metal with a share of the trapped electrons", "neighbours": "O at 2.15, 2.20 and 2.36 Å; nearest metal Ga at 2.71 Å", "from_the_defect_Å": 1.49, "in_the_perfect_film": "O at 2.05, 2.15, 2.16, 2.19 and 2.22 Å; nearest metal In at 3.11 Å", "moved_from_there_Å": 0.67, "s_electrons_gained_in_r²SCAN": 0.18, "initial-state_shift_in_r²SCAN_eV": 0.47, "of_which_the_change_from_the_perfect_film_eV": 0.18, "shift_with_the_hole_eV": {"r²SCAN": -0.11, "LAK": -0.08, "HSE06": -0.17}}, {"line": "Ga 2p of atom 39", "is": "a metal with a share of the trapped electrons", "neighbours": "O at 1.82, 1.90 and 1.95 Å; nearest metal In at 2.71 Å", "from_the_defect_Å": 1.67, "in_the_perfect_film": "O at 1.79, 1.86, 1.87 and 1.90 Å; nearest metal Zn at 2.97 Å", "moved_from_there_Å": 0.25, "s_electrons_gained_in_r²SCAN": 0.07, "initial-state_shift_in_r²SCAN_eV": 0.21, "of_which_the_change_from_the_perfect_film_eV": 0.19, "shift_with_the_hole_eV": {"r²SCAN": -0.32, "LAK": -0.37, "HSE06": -0.33}}], "other_atoms_within_4_Å": {"columns": "the atom (and its neighbours), its distance from the defect in Å, its initial-state shift in r²SCAN, and the change in that from the perfect film, in eV", "rows": ["O 138 (Ga2Zn2) 2.69 0.49 0.00", "O 152 (InGaZn) 2.69 -0.29 -0.03", "O 156 (InGaZn) 2.76 0.23 0.21", "Ga 40 (4 O) 2.81 -0.07 0.08", "O 98 (In2Ga) 2.83 -0.10 0.15", "O 162 (InGaZn) 2.85 -0.39 -0.06", "O 73 (In2Ga) 3.13 0.16 -0.15", "Zn 62 (4 O) 3.21 -0.25 -0.02", "O 108 (In3) 3.23 -0.34 -0.01", "Zn 60 (4 O) 3.26 0.08 0.00", "O 96 (InGaZn2) 3.28 0.15 0.08", "O 74 (GaZn2) 3.41 -0.58 -0.06", "O 163 (In3Zn) 3.46 0.25 -0.26", "Zn 56 (4 O) 3.62 0.10 0.10", "In 16 (6 O) 3.86 -0.13 -0.10"]}, "initial-state_shifts_in_r²SCAN_of_the_cell's_98_O": {"mean_change_from_the_perfect_film_of_the_11_within_4_Å_eV": 0.02, "greatest_eV": {"here": 0.94, "at_the_same_sites_in_the_perfect_film": 0.89}, "number_over_+0.8_eV": {"here": 2, "at_the_same_sites_in_the_perfect_film": 2}}, "mean_seconds_for_one_hole_on_16_vCPUs,_with_the_last_two_starting_from_r²SCAN's_orbitals": {"the start in PBEsol": 284, "r²SCAN": 433, "LAK": 606, "HSE06": 2694}, "run_times": ["r²SCAN ground state, with core levels and field gradients, in VASP, 2 runs (170 to 171 atoms): 601 to 644 s each on 16 vCPUs (Intel Xeon).", "single points with a core hole in r²SCAN, then LAK, then HSE06, in VASP, 3 runs (170 atoms): 3,263 to 4,688 s each on 16 vCPUs (AMD EPYC, Intel Xeon).", "LAK ground state, with core levels and field gradients, in VASP (170 atoms): 879 s on 16 vCPUs (AMD EPYC).", "HSE06 ground state, with core levels and field gradients, in VASP (170 atoms): 3,353 s on 16 vCPUs (Intel Xeon)."]}